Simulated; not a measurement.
{"formula": "LiNbS2", "space_group": "P6_3/mmc", "property": "dielectric response", "method": {"name": "r²SCAN perturbation theory, at 0 K", "program": "dft", "known_error": "In our tests against measurements, in r²SCAN, electronic permittivities over 5, in transition metals' compounds, were typically 16% too high (12 crystals), and static ones under 20 in those compounds were 13% off (10, mostly measured at room temperature)."}, "notes": ["In our tests on crystals that have gaps under 1.5 eV and no Pb or Bi, the electronic permittivity was up to 40% off.", "The indices and the reflectance, at normal incidence, hold well below the gap and above the vibrations, and the polarisability is by Clausius and Mossotti's relation. A single permittivity is a mean over directions, and the single index and the reflectance follow from the mean electronic permittivity. The principal indices are listed lowest first, and the birefringence is their spread.", "Tensors have x along a and y in the plane of a and b, and a Born tensor is that of the atom at its site's listed position, with a row for each direction of the field.", "The listed frequencies are harmonic, at Γ and transverse, with each degenerate set given once. Stability away from Γ wasn't calculated."], "caution": "Some of these results are doubtful; see the notes after them.", "values": {"static_permittivity": 14.6, "electronic_permittivity": 11.6, "ionic_permittivity": 3.07, "refractive_index": 3.4, "principal_refractive_indices": [2.524, 3.764, 3.764], "birefringence": 1.241, "reflectance_below_the_gap": 0.298, "electronic_polarisability_Å3_per_formula_unit": 11.8, "static_permittivity_tensor": [[16.4, 0, 0], [0, 16.4, 0], [0, 0, 11.2]], "electronic_permittivity_tensor": [[14.2, 0, 0], [0, 14.2, 0], [0, 0, 6.37]], "born_charges_e": [{"site": "Li", "mean": 1.39, "tensor": [[1.04, 0, 0], [0, 1.04, 0], [0, 0, 2.11]]}, {"site": "Nb", "mean": 0.02, "tensor": [[-0.06, 0, 0], [0, -0.06, 0], [0, 0, 0.2]]}, {"site": "S", "mean": -0.71, "tensor": [[-0.49, 0, 0], [0, -0.49, 0], [0, 0, -1.15]]}], "infrared_active_frequencies_cm-1": [230, 337, 354, 402], "permittivity_that_each_adds": [1.34, 1.49, 0.14, 0.11], "other_optical_frequencies_cm-1": [60, 98, 204, 270, 289, 334, 353, 374, 416, 460], "highest_polar_longitudinal_frequency_cm-1": 458}, "structure": {"cell": {"a": 3.371, "c": 12.891}, "sites": [["Li", "2a", 0, 0, 0], ["Nb", "2b", 0, 0, 0.25], ["S", "4f", "1/3", "2/3", 0.1281]], "relaxed_in": "r²SCAN", "starting_structure": "a measured one from the Crystallography Open Database"}, "ground_state": {"method": "r²SCAN", "program": "dft", "energy_above_hull_meV_per_atom": 0, "magnetic_order": "none"}, "notes_on_the_results": {"notes": ["The k-mesh may be coarse for the vibrations. It wasn't refined further, since a small error in their forces would change the static permittivity by under 4%.", "Of the 3.07 that the ions add to the mean permittivity, 1.49 comes from the vibration at 337 cm⁻¹ (kinetic energy 96% Li) and 1.34 from that at 230 cm⁻¹ (90% Li). The polar vibrations' mean frequency, weighted by what each adds and taken over inverse squares, is 277 cm⁻¹.", "The lowest optical vibration's kinetic energy is 63% Nb and 37% S, and the highest one's 78% Li and 22% S.", "The structure's symmetry forbids piezoelectricity.", "The remaining notes are on the crystal's structure and ground state.", "At its size, the gap in r²SCAN is typically 20 to 40% too narrow, by our tests, and can be under half the real one."]}, "run_times": {"this_property": ["r²SCAN DFPT Γ-point phonons, permittivity and Born charges with their ground state (8 atoms, 192 k-points, further k-points of its own for the field's response): 19 s on 16 vCPUs (AMD EPYC)."]}}